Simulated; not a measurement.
{"formula": "Sc3Cu2Al", "space_group": "P4/mmm", "property": "relaxed structure and formation energy", "method": {"name": "r²SCAN", "program": "dft", "known_error": "On alloys and other crystals with few anions or none in our tests, it missed measured formation enthalpies by 0.05 eV per atom and volumes by 1.5% on average. Its competing phases and elements may have used any of our builds. Put on one zero, their energies agreed within 0.13 meV per atom in nine of ten, but about one magnetic run in fifty ended in another state."}, "notes": ["A learned potential took the relaxation's first steps, and DFT finished it. No distortion of lower symmetry was looked for, except any that an order of spins or orbitals brings, so the crystal may be unstable against one.", "The hull is built from a list of measured and predicted phases of these elements, in the same method. Most of those were relaxed by a learned potential and then loosely by DFT, which in a few left the potential's cell as it was.", "In our tests the cohesive energies of 22 transition metals missed by 0.4 eV per atom on average, and a compound carries its elements' errors in proportion.", "The states at the Fermi level are averaged over about 0.1 eV.", "A label such as Sc1 counts that element's sites, in the structure's order.", "The formation energy is relative to hcp Sc (ferromagnetic in r²SCAN, unlike the real metal; the moments lower that metal by about 40 meV per Sc atom), fcc Cu and fcc Al.", "Our list of phases has no other structure of this formula, so none was compared."], "structure": {"cell": {"a": 3.263, "c": 10.018}, "sites": [["Sc", "1a", 0, 0, 0], ["Sc", "2g", 0, 0, 0.319], ["Cu", "2h", 0.5, 0.5, 0.1664], ["Al", "1d", 0.5, 0.5, 0.5]], "relaxed_in": "r²SCAN", "before_relaxation": {"source": "a calculated one from the Alexandria database", "space_group": "P4/mmm", "cell": {"a": 3.262, "c": 10.168}, "sites": [["Sc", "1a", 0, 0, 0], ["Sc", "2g", 0, 0, 0.3204], ["Cu", "2h", 0.5, 0.5, 0.1654], ["Al", "1d", 0.5, 0.5, 0.5]]}}, "values": {"formation_energy_eV_per_atom": -0.346, "energy_above_hull_meV_per_atom": 6, "cohesive_energy_eV_per_atom": 4.26, "band_gap_eV": 0.0, "states_at_fermi_level_per_eV_per_atom": 0.61, "unenhanced_sommerfeld_coefficient_mJ_per_K2_per_mol_of_atoms": 1.45, "density_g_per_cm3": 4.5, "volume_Å3_per_atom": 17.77, "magnetic_order": "none", "dimensions_of_bonding": 3, "is_polar": false, "nearest_neighbours_Å": {"Sc–Cu": 2.77, "Sc–Al": 2.93}, "neighbours": {"Sc1": "8 Cu at 2.85 Å and 6 Sc (2 at 3.20 and 4 at 3.26 Å)", "Sc2": "4 Cu at 2.77 Å, 4 Al at 2.93 Å and 6 Sc (1 at 3.20, 4 at 3.26 and 1 at 3.63 Å)", "Cu": "8 Sc (4 at 2.77 and 4 at 2.85 Å), 5 Cu (4 at 3.26 and 1 at 3.33 Å) and 1 Al at 3.34 Å", "Al": "8 Sc at 2.93 Å, 4 Al at 3.26 Å and 2 Cu at 3.34 Å"}, "lowest_mixture_of_other_formulas": [{"formula": "ScCu", "space_group": "Pm-3m", "share_of_atoms": 0.5, "formation_energy_eV_per_atom": -0.27, "structure_is_from": "the Materials Project"}, {"formula": "Sc2Al", "space_group": "P6_3/mmc", "share_of_atoms": 0.25, "formation_energy_eV_per_atom": -0.376, "structure_is_from": "the Materials Project"}, {"formula": "ScCuAl", "space_group": "P-62m", "share_of_atoms": 0.25, "formation_energy_eV_per_atom": -0.493, "structure_is_by_analogy": true}], "energy_above_that_mixture_meV_per_atom": 6}, "notes_on_the_results": {"notes": ["The relaxed crystal is itself among the listed phases, one from Alexandria.", "No lower state came from starting with parallel or opposed spins."]}, "run_times": {"relaxation_and_ground_state": ["The learned potential PET-MAD, first guess at the structure, which DFT may not use (6 atoms): 12 s on 4 vCPUs (AMD EPYC).", "r²SCAN single point, 12 runs: from 5 s (6 atoms, 288 k-points, light settings) to 20 s (6 atoms, 288 k-points, spin-polarised, light settings) on 4 vCPUs, summing to 2.6 min.", "r²SCAN relaxation (6 atoms, 384 k-points, 6 steps): 16 s on 4 vCPUs (AMD EPYC).", "r²SCAN relaxation (6 atoms, 864 k-points, 4 steps): 7 s on 16 vCPUs (AMD EPYC).", "r²SCAN single point with band energies (6 atoms, 392 k-points, bands at 205 k-points): 16 s on 4 vCPUs (AMD EPYC).", "Together these used 15 vCPU-minutes."]}}